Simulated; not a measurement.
{"material": "amorphous Y₉₃Hf₇ oxide", "family": "amorphous high-κ oxides", "design": {"base": "Y", "second": "Hf", "second_percent": 7, "third": null, "third_percent": 0, "fourth": null, "fourth_percent": 0, "nitrogen": 0}, "nominal_atomic_percent": {"Hf": 2.76, "O": 60.55, "Y": 36.69}, "method": "One cell of this glass, which learned potentials quenched from the melt and DFT then relaxed. One cell's values scatter about the glass's. Springs kept the hot anions from pairing. So fast a quench leaves more disorder than a real glass has, and the composition may really crystallise or unmix. VASP then calculated the cells in r²SCAN+rVV10 at one k-point, without spin. A cell counts as relaxed if no force is over 0.15 eV/Å. A learned potential proposes how the ions follow a strain or a field, and directions in which it slides are pinned. That can leave one cell's modulus a fifth too high. The moduli are Voigt's averages, an upper bound. Neighbours are counted within 1.32 times the cation's usual distance to its three nearest anions, and their means are over the cations. The mean bond length averages each kind of bond's median. The formation energy is from the elements' crystals and molecules, whose runs had their own cutoff and k-meshes, with no correction. The electrons' responses are plain r²SCAN's. The spectrum is of independent electrons on a finer mesh, with the empty bands raised by HSE06's shift. Tauc's line is fitted where α is 30,000 to 200,000 per cm, and no gap is given where it ends well below the cells' lowest transitions. The index is at 633 nm, from ε∞ in a finite field, with that spectrum's dispersion.", "check_against_measurements": {"summary": "Against measurements on dense films and bulk glasses of oxides and oxynitrides, this method's mean error, and its root-mean-square error in a change, were: density 1% low and 5% (45 cases); Young's modulus 18% low and 21% (29 cases); index 1% high and 3% (34 cases); dielectric constant κ 3% low and 37% (76 cases); Tauc gap 13% low and 23% (31 cases, and 1 with no value). Over amorphous materials of all sorts, they were 1% high and 2% for 50 bond lengths, and 1% high and 13% for 53 coordination numbers. No formation energy or thermal conductivity was compared.", "properties": {"density": {"bar": "met", "least_change_taken_as_resolved": "12%"}, "Young's modulus": {"bar": "missed, with an error in a change of 21% (23% among films), against a bar of 11% and 64% for predicting no change", "least_change_taken_as_resolved": "26%"}, "refractive index": {"bar": "missed, with an error in a change of 4.1% among films, against a bar of 3.5% and 19% for predicting no change", "least_change_taken_as_resolved": "7%"}, "dielectric constant κ": {"bar": "missed, with an error in a change of 37% (45% among films), against a bar of 15% and 90% for predicting no change", "least_change_taken_as_resolved": "57%"}, "Tauc gap": {"bar": "missed, with an error in a change of 23%, against a bar of 9% and 39% for predicting no change", "least_change_taken_as_resolved": "26%"}, "mean bond length": {"bar": "missed, with an error in a change of 2.7% among films, against a bar of 2% and 22% for predicting no change", "least_change_taken_as_resolved": "4%"}, "mean coordination number": {"bar": "missed, with an error in a change of 13% (15% among films), against a bar of 10% and 69% for predicting no change", "least_change_taken_as_resolved": "17%"}}}, "atoms_in_the_cell": {"Hf": 3, "O": 60, "Y": 36}, "density_g_per_cm3": 5.595, "youngs_modulus_gpa": 108.893, "mean_coordination": 6.231, "mean_bond_length_angstrom": 2.279, "formation_energy_ev_per_atom": -3.774, "bulk_modulus_gpa": 103.796, "shear_modulus_gpa": 41.087, "failures": [], "structure_from_the_learned_potential": {"cubic_cell_side_angstrom": 11.22, "positions_angstrom": {"Hf": [[1.884, 6.378, 6.672], [6.012, 1.062, 9.055], [2.975, 1.018, 1.291]], "O": [[5.136, 7.057, 1.951], [9.708, 10.542, 6.338], [1.012, 7.53, 8.116], [4.623, 11.172, 2.002], [4.088, 2.735, 1.575], [9.27, 8.106, 4.669], [1.88, 10.487, 6.926], [10.689, 4.558, 9.756], [6.194, 5.157, 7.44], [9.392, 8.173, 8.054], [6.266, 5.067, 4.307], [0.95, 3.74, 3.729], [8.238, 7.21, 2.276], [10.936, 8.129, 1.249], [7.397, 4.254, 10.196], [6.979, 10.627, 8.084], [10.843, 5.42, 1.375], [9.071, 4.792, 7.355], [1.364, 1.868, 8.623], [3.506, 5.597, 5.481], [7.226, 10.921, 4.907], [8.849, 6.768, 10.641], [1.653, 1.471, 5.517], [2.703, 8.951, 2.869], [0.255, 6.503, 5.392], [3.91, 3.017, 7.077], [6.914, 2.317, 7.754], [7.159, 4.488, 1.647], [9.151, 5.279, 4.188], [4.84, 2.532, 9.81], [6.961, 1.872, 2.236], [4.387, 0.044, 5.542], [10.332, 0.039, 2.447], [9.678, 2.766, 2.294], [1.815, 5.495, 10.878], [5.941, 6.881, 9.407], [2.62, 8.036, 5.706], [9.553, 1.267, 8.201], [6.613, 8.698, 0.178], [10.002, 2.168, 5.399], [6.885, 7.623, 6.524], [1.951, 0.602, 2.903], [1.785, 10.915, 0.249], [3.242, 5.67, 8.279], [6.977, 1.024, 10.721], [4.434, 8.795, 7.662], [9.51, 10.544, 10.898], [5.505, 8.409, 4.301], [4.888, 5.043, 0.153], [1.148, 4.421, 6.9], [4.443, 2.999, 4.22], [3.416, 8.517, 10.437], [9.63, 2.239, 10.851], [4.33, 11.141, 8.969], [2.918, 5.647, 2.41], [0.201, 10.454, 8.87], [0.292, 9.724, 4.34], [1.528, 2.374, 0.454], [7.818, 10.113, 2.239], [7.063, 2.346, 4.977]], "Y": [[2.571, 3.471, 5.243], [3.475, 6.708, 0.397], [0.872, 9.844, 2.004], [3.246, 1.013, 7.369], [0.062, 1.746, 3.597], [0.147, 0.75, 6.999], [5.917, 9.704, 6.184], [5.567, 1.101, 3.773], [5.34, 9.051, 9.616], [6.788, 6.345, 0.373], [9.289, 4.156, 0.554], [7.963, 6.52, 8.243], [2.406, 10.299, 4.794], [7.363, 6.937, 4.376], [6.03, 2.843, 0.446], [9.19, 10.232, 8.739], [8.001, 3.54, 3.461], [10.437, 4.477, 5.755], [8.652, 0.837, 1.159], [3.572, 7.283, 3.84], [9.171, 10.161, 4.056], [8.797, 8.748, 0.747], [2.152, 9.314, 8.748], [4.863, 6.819, 6.997], [8.189, 1.105, 6.345], [8.851, 3.215, 8.878], [1.551, 4.04, 9.073], [10.348, 6.776, 3.132], [5.75, 9.27, 2.143], [5.736, 3.643, 6.021], [10.756, 8.5, 6.322], [5.072, 4.599, 9.182], [1.458, 4.238, 1.581], [0.229, 0.925, 10.385], [4.868, 4.599, 2.638], [11.061, 6.589, 10.577]]}}, "structure_relaxed_by_dft": {"cubic_cell_side_angstrom": 11.17, "positions_angstrom": {"Hf": [[1.883, 6.403, 6.798], [5.921, 0.984, 9.076], [3.022, 1.08, 1.022]], "O": [[5.092, 7.032, 1.928], [9.414, 10.373, 6.43], [1.082, 7.5, 8.313], [4.593, 11.126, 1.84], [4.053, 2.743, 1.607], [9.444, 8.153, 4.522], [1.985, 10.486, 6.98], [10.63, 4.507, 9.696], [6.26, 5.078, 7.445], [9.469, 8.016, 8.092], [6.261, 5.1, 4.326], [0.905, 3.723, 3.763], [8.255, 7.118, 2.25], [10.969, 8.068, 1.141], [7.335, 4.197, 10.153], [6.841, 10.497, 8.124], [10.837, 5.346, 1.378], [9.032, 4.671, 7.314], [1.309, 1.817, 8.464], [3.479, 5.737, 5.534], [7.13, 10.879, 4.854], [8.827, 6.667, 10.599], [1.745, 1.537, 5.497], [2.443, 8.963, 2.926], [0.191, 6.443, 5.545], [3.922, 3.118, 7.125], [6.793, 2.25, 7.773], [7.154, 4.462, 1.665], [9.127, 5.262, 4.209], [4.704, 2.411, 9.872], [6.943, 1.849, 2.244], [4.363, 0.099, 5.493], [10.328, 11.099, 2.361], [9.681, 2.686, 2.275], [1.783, 5.445, 10.85], [5.946, 6.822, 9.339], [2.212, 8.111, 5.623], [9.516, 1.203, 8.185], [6.651, 8.641, 0.144], [9.905, 2.077, 5.359], [6.942, 7.599, 6.481], [1.945, 0.695, 2.612], [1.805, 10.861, 11.12], [3.301, 5.654, 8.33], [6.946, 0.984, 10.7], [4.38, 8.692, 7.588], [9.526, 10.481, 10.838], [5.391, 8.388, 4.28], [4.885, 4.972, 0.153], [1.191, 4.443, 6.952], [4.409, 3.069, 4.221], [3.483, 8.497, 10.489], [9.565, 2.222, 10.794], [4.219, 11.032, 8.98], [2.873, 5.64, 2.436], [0.116, 10.332, 8.706], [0.19, 10.492, 4.754], [1.6, 2.447, 0.143], [7.791, 10.035, 2.235], [7.011, 2.317, 4.949]], "Y": [[2.551, 3.555, 5.254], [3.458, 6.627, 0.342], [0.912, 9.882, 1.712], [3.205, 1.091, 7.354], [0.114, 1.622, 3.618], [0.109, 0.611, 6.822], [5.839, 9.652, 6.123], [5.469, 1.127, 3.72], [5.364, 8.971, 9.537], [6.775, 6.306, 0.352], [9.284, 4.164, 0.529], [7.99, 6.411, 8.234], [2.367, 10.339, 4.808], [7.421, 6.923, 4.359], [6.022, 2.825, 0.479], [9.077, 10.089, 8.687], [8.028, 3.486, 3.461], [10.446, 4.411, 5.757], [8.636, 0.815, 1.151], [3.433, 7.322, 3.861], [9.131, 10.203, 4.089], [8.818, 8.687, 0.771], [2.185, 9.448, 8.893], [4.942, 6.729, 7.019], [8.097, 1.076, 6.352], [8.784, 3.142, 8.847], [1.574, 3.926, 9.142], [10.37, 6.667, 3.081], [5.732, 9.235, 2.077], [5.733, 3.632, 5.986], [10.79, 8.493, 6.354], [5.058, 4.463, 9.128], [1.476, 4.159, 1.583], [0.125, 0.922, 10.154], [4.876, 4.655, 2.646], [11.05, 6.596, 10.364]]}}, "run_times": ["melt and quench on the learned potential PET-MAD-S 1.6 (with VASP's single points, to correct its pressure), 6 runs (99 to 101 atoms): 5,969 to 13,227 s each on 4 vCPUs (AMD EPYC).", "r²SCAN+rVV10 relaxation in VASP, 6 runs (99 to 101 atoms): 401 to 1,537 s each on 16 vCPUs (AMD EPYC, Intel Xeon).", "r²SCAN response to a field in VASP, 4 runs (99 to 101 atoms): 1,137 to 1,834 s each on 16 vCPUs (AMD EPYC, Intel Xeon).", "r²SCAN+rVV10 force constants in VASP, 4 runs (99 to 101 atoms): 628 to 1,070 s each on 16 vCPUs (AMD EPYC).", "r²SCAN+rVV10 elastic constants in VASP, 6 runs (99 to 101 atoms): 785 to 1,728 s each on 16 vCPUs (AMD EPYC, Intel Xeon).", "HSE06 levels in VASP, 4 runs (99 to 101 atoms): 307 to 509 s each on 16 vCPUs (AMD EPYC, Intel Xeon).", "r²SCAN optical spectrum in VASP, 4 runs (99 to 101 atoms): 709 to 1,330 s each on 16 vCPUs (AMD EPYC)."]}